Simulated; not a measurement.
{"formula": "LaRuIrSi2", "space_group": "I-4m2", "property": "relaxed structure and formation energy", "method": {"name": "r²SCAN", "program": "dft", "known_error": "On alloys and other crystals with few anions or none in our tests, it missed measured formation enthalpies by 0.05 eV per atom and volumes by 1.5% on average. Its competing phases and elements may have used one too. Put on one zero, their energies agreed within 0.13 meV per atom in nine of ten, but about one magnetic run in fifty ended in another state."}, "notes": ["A learned potential took the relaxation's first steps, and DFT finished it. No distortion of lower symmetry was looked for, except any that an order of spins or orbitals brings, so the crystal may be unstable against one.", "The values with spin–orbit coupling rest on a further run, with no atom moved. All the others leave it out.", "The hull is built from a list of measured and predicted phases of these elements, in the same method. Most of those were relaxed by a learned potential and then loosely by DFT, which in a few left the potential's cell as it was.", "In our tests the cohesive energies of 22 transition metals missed by 0.4 eV per atom on average, and a compound carries its elements' errors in proportion.", "The states at the Fermi level are averaged over about 0.1 eV.", "The formation energy is relative to double hcp La, hcp Ru, fcc Ir and diamond Si.", "Our list of phases has no other structure of this formula, so none was compared."], "values": {"formation_energy_eV_per_atom": -1.065, "energy_above_hull_meV_per_atom": 0, "cohesive_energy_eV_per_atom": 6.4, "band_gap_eV": 0.0, "states_at_fermi_level_per_eV_per_atom": 0.45, "unenhanced_sommerfeld_coefficient_mJ_per_K2_per_mol_of_atoms": 1.06, "density_g_per_cm3": 9.13, "volume_Å3_per_atom": 17.76, "magnetic_order": "none", "formation_energy_with_spin_orbit_eV_per_atom": -1.058, "band_gap_with_spin_orbit_eV": 0.0, "states_at_fermi_level_with_spin_orbit_per_eV_per_atom": 0.45, "dimensions_of_bonding": 3, "is_polar": false, "nearest_neighbours_Å": {"Ir–Si": 2.39, "Ru–Si": 2.39, "La–Si": 3.26}, "neighbours": {"La": "8 Si at 3.26 Å, 4 Ru at 3.29 Å and 4 Ir at 3.29 Å [2 more Si at 3.70 Å]", "Ru": "4 Si at 2.39 Å, 4 Ir at 2.96 Å and 4 La at 3.29 Å", "Ir": "4 Si at 2.39 Å, 4 Ru at 2.96 Å and 4 La at 3.29 Å", "Si": "2 Ru at 2.39 Å, 2 Ir at 2.39 Å, 1 Si at 2.74 Å and 4 La at 3.26 Å [1 more La at 3.70 Å]"}, "lowest_mixture_of_other_formulas": [{"formula": "La2RuIr3Si4", "space_group": "P-4m2", "share_of_atoms": 0.667, "formation_energy_eV_per_atom": -1.095, "structure_is_by_analogy": true}, {"formula": "LaRu2Si2", "space_group": "I4/mmm", "share_of_atoms": 0.333, "formation_energy_eV_per_atom": -0.944, "structure_is_from": "the Materials Project"}], "energy_above_that_mixture_meV_per_atom": -21}, "structure": {"cell": {"a": 4.182, "c": 10.151}, "sites": [["La", "2a", 0, 0, 0], ["Ru", "2c", 0, 0.5, 0.25], ["Ir", "2d", 0, 0.5, 0.75], ["Si", "4e", 0, 0, 0.3648]], "relaxed_in": "r²SCAN", "before_relaxation": {"source": "a calculated one from the Open Quantum Materials Database", "space_group": "I-4m2", "cell": {"a": 4.198, "c": 10.125}, "sites": [["La", "2a", 0, 0, 0], ["Ru", "2c", 0, 0.5, 0.25], ["Ir", "2d", 0, 0.5, 0.75], ["Si", "4e", 0, 0, 0.3678]]}}, "notes_on_the_results": {"notes": ["The relaxed crystal is itself among the listed phases, one from OQMD.", "No lower state came from starting with parallel or opposed spins."]}, "run_times": {"relaxation_and_ground_state": ["The learned potential PET-MAD, first guess at the structure, which DFT may not use (5 atoms): 9 s on 4 vCPUs (Intel Xeon).", "r²SCAN single point, 11 runs: from 7 s (5 atoms, 432 k-points, light settings) to 31 s (10 atoms, 216 k-points, spin-polarised, light settings) on 4 vCPUs (AMD EPYC), summing to 2.5 min.", "r²SCAN single point (10 atoms, 256 k-points, spin-polarised, light settings): 14 s on 16 vCPUs (AMD EPYC).", "r²SCAN relaxation (5 atoms, 512 k-points, 6 steps): 26 s on 4 vCPUs (AMD EPYC).", "r²SCAN single point with band energies (5 atoms, 512 k-points, bands at 210 k-points): 16 s on 4 vCPUs (AMD EPYC).", "r²SCAN single point with density of states (5 atoms, 243 k-points, 1,944-point k-mesh for the density of states): 17 s on 4 vCPUs (AMD EPYC).", "r²SCAN+SOC single point with density of states (5 atoms, 243 k-points, 1,944-point k-mesh for the density of states): 15 s on 16 vCPUs (AMD EPYC).", "Together these used 22 vCPU-minutes."]}}